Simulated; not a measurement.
{"formula": "Pt4Zn", "space_group": "I4/m", "property": "plasma frequency and Fermi velocity", "method": {"name": "r²SCAN", "program": "The DFT code and BoltzTraP2 26.3.1", "known_error": "In our tests on 28 metals, its plasma frequencies missed the measured ones by 13% in the median and were mostly too high, most of all in the magnets Fe and FeSn, at 1.7 and 2.6 times the measured."}, "notes": ["BoltzTraP2 interpolated the bands from 395 irreducible k-points. The sums over the Fermi surface are at 300 K, without spin–orbit coupling. The plasma frequency is Drude's, unscreened. All electrons are taken to have one mean free path λ, which isn't calculated. Correlations that make electrons heavier are left out."], "values": {"plasma_frequency_eV": 3.29, "rms_fermi_velocity_1e5_m_per_s": 2.48, "resistivity_times_mean_free_path_1e-16_ohm_m2": 14.8, "lowest_plasma_frequency_eV": 3.12, "highest_plasma_frequency_eV": 3.37, "resistivity_times_mean_free_path_along_best_axis_1e-16_ohm_m2": 13.9, "resistivity_times_mean_free_path_along_worst_axis_1e-16_ohm_m2": 15.4}, "structure": {"cell": {"a": 6.163, "c": 3.939}, "sites": [["Pt", "8h", 0.1993, 0.3932, 0], ["Zn", "2a", 0, 0, 0]], "relaxed_in": "r²SCAN", "starting_structure": "a calculated one from the Alexandria database"}, "ground_state": {"method": "r²SCAN", "program": "dft", "energy_above_hull_meV_per_atom": 49, "magnetic_order": "none"}, "notes_on_the_results": {"notes": ["The plasma frequency is 3.37 eV in the ab plane and 3.12 along c, with a root mean square of 3.29. On their own k-mesh, these sums have 1.01 states per eV and atom at the Fermi level.", "The resistivity times λ is 15.4 × 10⁻¹⁶ Ω m² in the ab plane and 13.9 along c, with a harmonic mean of 14.8."]}, "run_times": {"this_property": ["r²SCAN single point with band energies, 3 runs (5 atoms, 640 k-points): from 14 s (bands at 168 k-points) to 21 s (bands at 395 k-points) on 4 vCPUs (AMD EPYC), summing to 53 s.", "BoltzTraP2, band interpolation and Boltzmann transport, 2 runs (5 atoms): 13 s (6 bands, 168 irreducible k-points) and 17 s (7 bands, 395 irreducible k-points) on 4 vCPUs (AMD EPYC).", "Together these used 5.5 vCPU-minutes."]}}